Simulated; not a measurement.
{"film": "hydrogenated amorphous silicon, with 10% H", "guest": "Ir", "method": "Plane-wave PAW DFT in our DFT code, at Γ, in fixed periodic cells with one added atom of the guest. Many starts were proposed by a learned potential, and r²SCAN found every structure here, with a cutoff of 330 eV, coarse grids and a held total spin. Energies are single points at those structures, with a free spin and the program's search for lower electronic states, in r²SCAN, r²SCAN+rVV10 and PBEsol at 570 eV, and in HSE06 and DD-PBE0 at 510 eV. (The cutoffs are smooth, and the program's warnings quote their upper ends, 10% higher.) Another method may prefer another site, spin or path than r²SCAN's. DD-PBE0 is PBE0 with 1/ε∞ of exact exchange, here 0.09. A full shell with a wide gap was tested for a magnetic state only in r²SCAN. There is no spin–orbit coupling, and no thermal or zero-point term. A cell's highest filled and lowest empty Kohn–Sham levels are given where they lie at the guest, shifted for its images, which can put them outside the gap.", "cells": "The film is modelled by 6 periodic cells, with no surface, which were chosen from 20 for a low energy, a wide gap and few dangling bonds. First learned NEP potentials quenched them from the melt at a median rate of about 20 K/ps and a chosen density, with springs against gas molecules, and the learned PET-MAD-S 1.6 annealed those. r²SCAN, in an earlier build of our DFT code, then aged each by keeping whichever of over 100 local disturbances lowered it, and r²SCAN+rVV10 relaxed it to zero stress. This record uses 3 of them.", "check_against_measurements": "We found no measured energy of solution or charge level to check these against. Ten ions' bonds in silica, two silicate glasses and As₂Se₃ were a mean of 3.7% from those in X-ray absorption, and mostly too long, which missed our mark of 3%. The measured ions have compensating charges nearby, which these lack, and six are in a glass of another composition.", "known_errors": "Cells scatter by a median 0.14 eV, and in 10 trials another seed's first search moved the stablest energy by a mean of 0.15 eV (each about 6% of a typical one), and at worst by 0.65 eV. In cells four times as large, 9 energies at charge +1 moved by a mean of 0.02 eV (about 1%), 16 at +2 by 0.10 eV (2%), and 10 at higher charges by 0.25 eV (5%), and at worst by 0.53 eV. About a tenth of charged sites have a potential that is centred away from the guest, and can be further off. VASP's r²SCAN, at the same structures, differed from 21 energies of solution by a mean of 0.04 eV (1.5%). A search twice as hard found a site over 0.1 eV lower for 16 of 81 charges, and ended that much higher for 3. Real films have rarer and deeper sites, and other defects, than a few small cells do, and their density may differ.", "film_alone": {"atoms_in_a_cell": {"H": 12, "Si": 108}, "density_g_per_cm3": 2.16, "r²SCAN_permittivity_at_Γ_as_a_median_of_three_cells": {"static": 11.52, "optical": 11.04}, "gap_at_Γ_eV": {"r²SCAN": 1.27, "r²SCAN+rVV10": 1.26, "PBEsol": 1.04, "HSE06": 1.65, "DD-PBE0": 1.51}}, "definitions": "An energy of solution is that of moving one atom from its own crystal (fcc Ir, relaxed in each semilocal method on a dense mesh), or from the vacuum, to the lowest site found in a cell. Any electrons go to or from the middle of that method's gap. A real contact sets another Fermi level, and each eV higher adds the charge × 1 eV, so a negative energy needn't mean that the metal dissolves. A charge is the whole cell's, and needn't be the guest's oxidation state. Its images are corrected by Kumagai and Oba's scheme. Charges from −1 to +3 were tried. A learned potential relaxed over 100 starts in a cell, in its voids and its bonds, and at each charge r²SCAN relaxed the lowest few and some others. The guest replaces no atom, so a slow reaction with the film could end lower. A charge has values only if r²SCAN leaves no loose electron, hole or spin in the film in at least half of the cells, though the film's own bonds may take up or give a pair of electrons. A level under 0 or over the gap lies in a band. Two of the film's atoms count as bonded up to 0.33 Å over their covalent radii's sum, unless both are Si, Ge, B or P and they share two or more N, O or C neighbours. A bond is listed as broken or made only if their distance also changes by over 0.5 Å, and a metal's contacts with metals, Si or Ge aren't listed.", "stablest_charge_at_mid-gap": {"r²SCAN": "−1", "r²SCAN+rVV10": "−1", "PBEsol": "−1", "HSE06": "−1", "DD-PBE0": "−1"}, "its_mean_energy_of_solution_eV": {"from_its_crystal": {"r²SCAN+rVV10": -1.23, "PBEsol": -1.18}, "from_the_free_atom": {"r²SCAN": -8.38, "r²SCAN+rVV10": -8.8, "PBEsol": -9.55, "HSE06": -7.74, "DD-PBE0": -8.2}}, "references'_moments_μB": {"the_free_atom": 3.0}, "mean_charge_levels_over_the_valence_edge_eV": {"r²SCAN+rVV10": {"+1/0": 0.38, "0/−1": 0.55}, "PBEsol": {"+1/0": 0.39, "0/−1": 0.4}, "HSE06": {"+1/0": 0.58, "0/−1": 0.81}, "DD-PBE0": {"0/−1": 0.69}}, "methods_agree_on": {"the_stablest_charge": true, "the_sign_from_its_crystal": true, "the_sign_from_the_free_atom": true}, "by_charge": {"−1": {"mean_from_its_crystal_eV": {"r²SCAN+rVV10": -1.23, "PBEsol": -1.18}, "mean_from_the_free_atom_eV": {"r²SCAN": -8.38, "r²SCAN+rVV10": -8.8, "PBEsol": -9.55, "HSE06": -7.74, "DD-PBE0": -8.2}, "r²SCAN_lowest_sites": {"cell 1": {"from_its_crystal_eV": -1.35, "charge_correction_in_that_eV": 0.13, "film's_bonds_changed": {"broken": {"Si–Si": 2}}, "neighbours_Å": "Si 2.23, Si 2.32, Si 2.35, Si 2.37, Si 2.59, Si 2.85", "cell's_moment_μB": 0, "atoms_within_3.6_Å_of_the_guest_xyz": "Si 0.07 -0.93 2.02; Si -0.07 1.82 1.44; Si -2.33 -0.07 -0.29; Si 1.89 -0.44 -1.37; Si -1.23 -0.53 -2.22; Si 0.30 -2.23 -1.76"}, "cell 2": {"from_its_crystal_eV": -1.52, "charge_correction_in_that_eV": 0.12, "film's_bonds_changed": {"broken": {"Si–Si": 5}, "made": {"Si–Si": 4}}, "neighbours_Å": "Si 2.31, Si 2.34, Si 2.34, Si 2.39, Si 2.42, Si 2.49", "cell's_moment_μB": 0, "atoms_within_3.6_Å_of_the_guest_xyz": "Si -1.32 -0.55 1.82; Si -2.25 0.53 -0.32; Si 0.39 -2.24 -0.53; Si 1.12 0.44 2.06; Si 0.99 2.19 0.34; Si -0.43 0.10 -2.45"}, "cell 3": {"charge_correction_in_that_eV": 0.12, "film's_bonds_changed": {"broken": {"Si–Si": 2}, "made": {"Si–Si": 1}}, "neighbours_Å": "Si 2.32, Si 2.42, Si 2.44, Si 2.46, Si 2.48, Si 2.73", "cell's_moment_μB": 0, "atoms_within_3.6_Å_of_the_guest_xyz": "Si 0.62 -2.21 -0.34; Si 0.31 2.36 -0.40; Si -0.39 1.24 2.07; Si -2.18 0.26 -1.11; Si 0.68 -0.27 -2.37; Si 2.43 -0.98 0.74; H -1.86 0.75 -2.50; H -0.83 3.25 0.01; Si 0.26 2.08 -2.74"}}}, "0": {"mean_from_its_crystal_eV": {"r²SCAN": -1.21, "r²SCAN+rVV10": -1.14, "PBEsol": -1.06}, "mean_from_the_free_atom_eV": {"r²SCAN": -8.31, "r²SCAN+rVV10": -8.72, "PBEsol": -9.44, "HSE06": -7.73, "DD-PBE0": -8.13}, "r²SCAN_lowest_sites": {"cell 1": {"from_its_crystal_eV": -1.31, "film's_bonds_changed": {"broken": {"Si–Si": 2}}, "neighbours_Å": "Si 2.23, Si 2.35, Si 2.37, Si 2.39, Si 2.62, Si 2.80", "cell's_moment_μB": 1.0, "guest's_Hirshfeld_moment_μB": 0.16, "atoms_within_3.6_Å_of_the_guest_xyz": "Si 0.01 -0.96 2.02; Si -0.05 1.78 1.53; Si 1.92 -0.48 -1.30; Si -2.37 -0.10 -0.25; Si -1.30 -0.60 -2.19; Si 0.23 -2.25 -1.65"}, "cell 2": {"from_its_crystal_eV": -1.69, "film's_bonds_changed": {"broken": {"Si–Si": 5}, "made": {"Si–Si": 4}}, "neighbours_Å": "Si 2.33, Si 2.34, Si 2.37, Si 2.42, Si 2.46, Si 2.53", "cell's_moment_μB": 1.0, "guest's_Hirshfeld_moment_μB": 0.31, "atoms_within_3.6_Å_of_the_guest_xyz": "Si -1.28 -0.57 1.86; Si -2.26 0.52 -0.32; Si 0.24 -2.29 -0.52; Si 1.06 0.48 2.13; Si 0.95 2.24 0.38; Si -0.51 0.12 -2.48"}, "cell 3": {"from_its_crystal_eV": -0.63, "film's_bonds_changed": {"broken": {"Si–H": 1, "Si–Si": 4}, "made": {"Si–Si": 3}}, "neighbours_Å": "H 1.61, Si 2.38, Si 2.46, Si 2.50, Si 2.58, Si 2.62, Si 2.81", "cell's_moment_μB": 1.0, "guest's_Hirshfeld_moment_μB": 0.14, "atoms_within_3.6_Å_of_the_guest_xyz": "H -0.39 -1.56 0.01; Si 0.04 1.69 1.67; Si 2.26 -0.81 0.57; Si -2.22 0.06 -1.15; Si 0.38 -0.31 -2.54; Si 0.57 2.46 -0.70; Si -0.47 -0.47 2.73; Si 2.19 -1.48 -1.60; H -0.53 3.44 -0.43"}}}, "+1": {"mean_from_its_crystal_eV": {"r²SCAN+rVV10": -0.89, "PBEsol": -0.93}, "mean_from_the_free_atom_eV": {"r²SCAN": -8.05, "r²SCAN+rVV10": -8.47, "PBEsol": -9.31, "HSE06": -7.48, "DD-PBE0": -7.94}, "r²SCAN_lowest_sites": {"cell 1": {"from_its_crystal_eV": -0.96, "charge_correction_in_that_eV": 0.1, "film's_bonds_changed": {"broken": {"Si–Si": 2}, "made": {"Si–Si": 1}}, "neighbours_Å": "Si 2.35, Si 2.35, Si 2.39, Si 2.48, Si 2.54, Si 2.73", "cell's_moment_μB": 0, "atoms_within_3.6_Å_of_the_guest_xyz": "Si -0.94 -2.11 -0.41; Si -0.96 0.94 -1.93; Si -1.66 0.32 1.69; Si 2.30 0.40 0.81; Si 0.53 -0.04 2.48; Si 2.18 -1.35 -0.91; Si -1.05 3.02 -0.93; Si 0.97 -3.38 -0.60"}, "cell 2": {"from_its_crystal_eV": -1.39, "charge_correction_in_that_eV": 0.11, "film's_bonds_changed": {"broken": {"Si–Si": 4}, "made": {"Si–Si": 4}}, "neighbours_Å": "Si 2.33, Si 2.33, Si 2.38, Si 2.45, Si 2.48, Si 2.59", "cell's_moment_μB": 0, "atoms_within_3.6_Å_of_the_guest_xyz": "Si -2.24 0.51 -0.39; Si -1.23 -0.60 1.89; Si 0.17 -2.32 -0.51; Si 1.05 0.49 2.16; Si 0.94 2.26 0.40; Si -0.56 0.14 -2.52"}, "cell 3": {"charge_correction_in_that_eV": 0.1, "film's_bonds_changed": {"broken": {"Si–H": 1, "Si–Si": 3}, "made": {"Si–Si": 3}}, "neighbours_Å": "H 1.60, Si 2.42, Si 2.44, Si 2.60, Si 2.62, Si 2.69, Si 2.70, Si 2.74", "cell's_moment_μB": 0, "atoms_within_3.6_Å_of_the_guest_xyz": "H -0.50 -1.52 0.09; Si -0.01 1.78 1.64; Si 2.23 -0.71 0.67; Si 0.11 -0.18 -2.59; Si -2.31 0.13 -1.23; Si 0.51 2.55 -0.71; Si -0.55 -0.44 2.60; Si 1.89 -1.31 -1.48; H -0.65 3.46 -0.41"}}}}, "charges_with_no_value": {"+2": "In r²SCAN a hole lies in the film, or in a new bond between its anions, in most or all of the cells.", "+3": "In r²SCAN a hole lies in the film, or in a new bond between its anions, in most or all of the cells."}, "doubts": ["Some of these results are doubtful; see the notes after them."], "notes_on_the_results": {"doubts": ["No lower charge than the stablest was tried.", "At charge −1 in cell 3, a site that was lower only by the film's own settling was passed over.", "At charge 0 in cell 2, the charge may only just stay at the guest, as it didn't in the search's first look, which can have been at another site.", "At charge 0 in cell 3, the program questions the state or energy in HSE06 and DD-PBE0 (gap_may_close).", "At charge 0 in cell 3, the film ends 1.33 eV lower in r²SCAN once the guest is taken out again, and that gain isn't counted.", "At charge +1 in cell 3, the film ends 1.33 eV lower in r²SCAN once the guest is taken out again, and that gain isn't counted."]}, "run_times": ["the guest's starting places, by geometry alone, 3 runs: 20 s each on 4 vCPUs (Intel Xeon).", "relaxations with a learned potential, and not DFT, 30 runs (121 atoms): 4 to 24 s each on one shared H100.", "relaxations at each charge, in r²SCAN at the searches' cutoff, in our DFT code, 3 runs (121 atoms): 216 to 271 s each on one H100.", "single points in r²SCAN, then r²SCAN+rVV10, then PBEsol, with the search for lower states, in our DFT code, 12 runs (120 to 121 atoms): 88 to 545 s each on 8 vCPUs (AMD EPYC, AMD EPYC 9755).", "single points in HSE06, then DD-PBE0, with the search for lower states, in our DFT code, 3 runs (120 atoms): 24 to 35 s each on one H200.", "relaxations of the film with the guest taken out, in r²SCAN at the searches' cutoff, in our DFT code, 7 runs (120 atoms): 489 to 2,731 s each on 4 vCPUs (AMD EPYC, AMD EPYC 9755, Intel Xeon).", "single points in r²SCAN, with the search for lower states, in our DFT code, 7 runs (120 atoms): 79 to 320 s each on 8 vCPUs (AMD EPYC 9755).", "single points in HSE06, then DD-PBE0, with the search for lower states, in our DFT code, 9 runs (121 atoms): 23 to 42 s each on one H100.", "relaxations at each charge, in r²SCAN at the searches' cutoff, in our DFT code, 3 runs (121 atoms): 2,107 to 2,579 s each on 4 vCPUs (AMD EPYC 9755).", "the free atom in r²SCAN, in our DFT code (1 atoms): 272 s on 8 vCPUs (AMD EPYC).", "the free atom in r²SCAN+rVV10, in our DFT code (1 atoms): 353 s on 8 vCPUs (AMD EPYC).", "the free atom in PBEsol, in our DFT code (1 atoms): 389 s on 8 vCPUs (AMD EPYC).", "the free atom in HSE06, in our DFT code (1 atoms): 138 s on 8 vCPUs (AMD EPYC).", "the free atom in DD-PBE0, in our DFT code (1 atoms): 335 s on 8 vCPUs (AMD EPYC).", "the guest's own crystal, relaxed in r²SCAN, in our DFT code (1 atoms): 13 s on 8 vCPUs (AMD EPYC).", "the guest's own crystal, relaxed in r²SCAN+rVV10, in our DFT code (1 atoms): 15 s on 8 vCPUs (AMD EPYC).", "the guest's own crystal, relaxed in PBEsol, in our DFT code (1 atoms): 10 s on 8 vCPUs (AMD EPYC)."]}